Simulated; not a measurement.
{"formula": "CeAgOTe", "space_group": "P4/nmm", "property": "relaxed structure and formation energy", "method": {"name": "r²SCAN", "program": "dft", "known_error": "On compounds other than oxides and halides in our tests, it missed measured formation enthalpies by 0.06 eV per atom and volumes by 1.6% on average. Its competing phases and elements may have used any of our builds. Put on one zero, their energies agreed within 0.13 meV per atom in nine of ten, but about one magnetic run in fifty ended in another state."}, "notes": ["A learned potential took the relaxation's first steps, and DFT finished it. No distortion of lower symmetry was looked for, except any that an order of spins or orbitals brings, so the crystal may be unstable against one.", "The values with spin–orbit coupling rest on a further run, with no atom moved and the spins started along c. All the others leave it out.", "The hull is built from a list of measured and predicted phases of these elements, in the same method. Most of those were relaxed by a learned potential and then loosely by DFT, which in a few left the potential's cell as it was.", "In our tests the cohesive energies of 22 transition metals missed by 0.4 eV per atom on average, and a compound carries its elements' errors in proportion.", "Our list of phases has no other structure of this formula, so none was compared.", "r²SCAN leaves the 4f electron of trivalent Ce at the Fermi level, which can make an insulator a metal. A partly filled 4f shell has several states in r²SCAN, and a calculation can end in one that is up to 0.1 eV per atom above the lowest.", "Its gap is called direct or indirect in the zone of the magnetic cell, which is twice as large as the crystal's primitive cell and folds its bands.", "Beside the open 4f shell of trivalent Ce, Eu or Yb, the gap in r²SCAN usually opens at the 4f levels, and was 4 to 8 times too narrow in our tests on five oxides.", "r²SCAN can choose the wrong magnetic order, or give one to a crystal that really has none.", "The moment on Ce is the spin alone, without the orbital moment, which opposes the spin and is usually larger."], "caution": "Some of these results are doubtful; see the notes after them.", "structure": {"origin_choice": 2, "cell": {"a": 4.196, "c": 9.965}, "sites": [["Ag", "2a", 0.75, 0.25, 0], ["Ce", "2c", 0.25, 0.25, 0.3853], ["O", "2b", 0.75, 0.25, 0.5], ["Te", "2c", 0.25, 0.25, 0.7991]], "relaxed_in": "r²SCAN", "before_relaxation": {"source": "a calculated one from the Open Quantum Materials Database", "space_group": "P4/nmm", "origin_choice": 2, "cell": {"a": 4.231, "c": 9.952}, "sites": [["Ag", "2a", 0.75, 0.25, 0], ["Ce", "2c", 0.25, 0.25, 0.3826], ["O", "2b", 0.75, 0.25, 0.5], ["Te", "2c", 0.25, 0.25, 0.8001]]}}, "values": {"formation_energy_eV_per_atom": -2.047, "energy_above_hull_meV_per_atom": 0, "cohesive_energy_eV_per_atom": 5.04, "band_gap_eV": 0.74, "gap_is_direct": false, "least_direct_gap_eV": 0.76, "density_g_per_cm3": 7.41, "volume_Å3_per_atom": 21.93, "magnetic_order": "antiferromagnetic", "kind_of_order_is_decided_in_this_method": false, "net_moment_μB_per_formula_unit": 0.0, "formation_energy_with_spin_orbit_eV_per_atom": -2.041, "band_gap_with_spin_orbit_eV": 0.71, "dimensions_of_bonding": 3, "is_polar": false, "nearest_neighbours_Å": {"Ce–O": 2.39, "Ag–Te": 2.9}, "neighbours": {"Ag": "4 Te at 2.90 Å and 4 Ag at 2.97 Å [AgTe₄ tetrahedron, angles 93 to 118°]", "Ce": "4 O at 2.39 Å and 4 Te at 3.49 Å [CeO₄Te₄ square antiprism; 1 more Te at 4.12 Å]", "O": "4 Ce at 2.39 Å", "Te": "4 Ag at 2.90 Å and 4 Ce at 3.49 Å"}, "shortest_distances_of_other_pairs_Å": {"Ce–Ce": 3.74}, "lowest_mixture_of_other_formulas": [{"formula": "Ce2O2Te", "space_group": "I4/mmm", "share_of_atoms": 0.625, "formation_energy_eV_per_atom": -3.214, "structure_is_from": "the Materials Project"}, {"formula": "Ag2Te", "space_group": "P2_1/c", "share_of_atoms": 0.375, "formation_energy_eV_per_atom": -0.103, "structure_is_from": "our own calculations"}], "energy_above_that_mixture_meV_per_atom": 0}, "notes_on_the_results": {"notes": ["Through its 4 Te, Ag shares edges with 4 Ag and 4 Ce, and corners with 4 Ag (Ag–Te–Ag 93°) and 8 Ce. Through its 4 O and 4 Te, Ce shares faces with 4 Ce, edges with 4 Ag and 4 Ce, and corners with 8 Ag and 4 Ce.", "The formation energy is relative to fcc Ag, fcc Ce, O₂ molecules and trigonal Te.", "The magnetic order is undecided, since the states that were compared may fill their orbitals differently.", "In its magnetic order, a distortion shifts atoms by up to 0.02 Å, which is averaged out in the structure that is given. Before that averaging, Ce has 4 O (1 at 2.37 and 3 at 2.40 Å)."]}, "run_times": {"relaxation_and_ground_state": ["The learned potential PET-MAD, first guess at the structure, which DFT may not use (8 atoms): 10 s on 4 vCPUs (AMD EPYC).", "r²SCAN single point, 9 runs (spin-polarised): from 20 s (8 atoms, 72 k-points, light settings) to 80 s (16 atoms, 36 k-points, light settings) on 4 vCPUs (Intel Xeon), summing to 6.2 min.", "r²SCAN single point, 3 runs (spin-polarised): from 94 s (32 atoms, 32 k-points, light settings) to 2.3 min (16 atoms, 120 k-points) on 16 vCPUs, summing to 5.9 min.", "r²SCAN relaxation, 2 runs (spin-polarised, 6 steps): 59 s (8 atoms, 256 k-points) and 9.6 min (16 atoms, 60 k-points) on 16 vCPUs (Intel Xeon).", "r²SCAN single point (8 atoms, 72 k-points, light settings): 9 s on 4 vCPUs (Intel Xeon).", "r²SCAN relaxation, with its SCF unconverged (16 atoms, 60 k-points, spin-polarised): 2.1 min on 16 vCPUs (Intel Xeon).", "r²SCAN single point with band energies, 3 runs (16 atoms, spin-polarised): from 3.1 min (36 k-points, bands at 16 k-points) to 4.7 min (120 k-points, bands at 31 k-points) on 16 vCPUs (Intel Xeon), summing to 12 min.", "r²SCAN+SOC single point with band energies (16 atoms, 36 k-points, bands at 16 k-points): 23 min on 16 vCPUs (Intel Xeon).", "Together these used 15 vCPU-hours."]}}